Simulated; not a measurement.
{"formula": "Nb2MoO8", "space_group": "P1", "property": "point defect", "of": {"defect": "Cl on O's site", "site": ["O", "1a", 0.9983, 0.5542, 0.0014]}, "method": {"name": "HSE06 supercell at one k-point, with the atoms held where r²SCAN left them after a search in PBEsol, and corrected for its size", "program": "VASP 6.6.1, with our DFT code for the band gap and the permittivities, and pydefect 0.10.1 for the correction"}, "notes": ["Only the nearest neighbours are listed, so longer bonds may be left out.", "In such a compound of Mo and Nb, HSE06's gap may be too wide as well as too narrow, and the levels' depths err with it.", "The remaining notes are on the crystal's structure and ground state.", "The gap in r²SCAN is typically 20 to 30% too narrow, by our tests."], "caution": "Some of these results are doubtful; see the notes after them.", "values": {"host_band_gap_eV": 3.29, "stable_charges": [1, 0], "further_charges_may_be_stable": true, "transition_levels": [{"charges": "+1/0", "above_valence_band_eV": null, "below_conduction_band_eV": null}]}, "structure": {"cell": {"a": 3.855, "b": 3.982, "c": 10.274, "alpha": 89.59, "beta": 79.19, "gamma": 89.85}, "sites": [["Nb", "1a", 0, 0, 0], ["Nb", "1a", 0.3686, 0.1323, 0.2625], ["Mo", "1a", 0.2764, 0.1532, 0.6317], ["O", "1a", 0.1059, 0.0658, 0.8135], ["O", "1a", 0.238, 0.5828, 0.6315], ["O", "1a", 0.2877, 0.0742, 0.4492], ["O", "1a", 0.3681, 0.5784, 0.2603], ["O", "1a", 0.4761, 0.0607, 0.0486], ["O", "1a", 0.7226, 0.0939, 0.6315], ["O", "1a", 0.8936, 0.072, 0.2135], ["O", "1a", 0.9983, 0.5542, 0.0014]], "relaxed_in": "r²SCAN", "starting_structure": "a calculated one from the Alexandria database"}, "ground_state": {"method": "r²SCAN", "program": "our DFT code", "energy_above_hull_meV_per_atom": 14, "magnetic_order": "none"}, "notes_on_the_results": {"notes": ["Charges from +1 to −1 were calculated, in a supercell of 88 atoms whose images lie 11.1 Å apart. There, at one mean-value k-point, away from Γ, VASP relaxed 13 defect structures with PBEsol, and then, with r²SCAN, the best at each charge that the defect held. A relaxation stops, often at its first step in the second functional, once it is predicted to gain under 4 meV more in the first or 8 meV in the second, and that gain is counted. One that runs out of steps may have up to 50 meV left. The size correction (after Kumagai and Oba) uses a static permittivity of 11 to 36 by axis. Of three sites it is on the one that is lowest at a charge of +1, by 0.02 and 1.24 eV in PBEsol. Its other charges were started only there, and on another site its levels may differ. Of the eight sites that O has, only three were calculated.", "VASP then ran HSE06 on two of the defect's structures and on the perfect cell, with the atoms held. Those are the states that were stable in r²SCAN or might become so, and the hybrid hasn't tested any other charge. The valence-band top is the perfect cell's highest level, moved by r²SCAN's step from its k-point to the true top, and the gap of 3.3 eV is HSE06's by our DFT code.", "As the Fermi level rises through the gap, the defect's charge goes from +1 to 0. (+1/0) isn't settled: at a charge of 0, the study in r²SCAN, with self-interaction taken out, traps its electron, and the hybrid binds it less than that study does, and by under 0.6 eV if at all, on a structure from that study. It isn't known whether the defect can turn negative.", "Counting from the valence-band top, the study from r²SCAN's energies, in the same gap, has (+1/0) at 2.86 eV. That study's energy at a charge of 0 isn't plain r²SCAN's, whose self-interaction tends to spread a carrier. The trapped electron's energy is taken from its orbital, as calculated in the same structure without that carrier. Not all of that study's levels are settled.", "At a charge of +1, it has 2 Nb at 2.47 to 2.52 Å and 4 O at 2.76 to 2.80 Å, where O had 2 Nb at 1.78 to 2.21 Å and 4 O at 2.73 to 2.82 Å, and lies 0.8 Å off the site.", "At a charge of +1, HSE06 leaves a force of 0.9 eV/Å, net of any in the perfect cell, on an atom, so that state might gain up to some tenths of an eV by relaxing. With self-interaction taken out, the study in r²SCAN traps an electron 0.43 eV from the conduction-band bottom, at a charge of 0. Methods can differ by half an eV or more on such a carrier, even on one structure.", "At a charge of −1 the extra electrons spread widely from each of the search's usual starting structures that settled in PBEsol, whose conduction band lies too low. So four distorted starting structures were relaxed again at a k-point where that band lies 0.17 eV higher. None gave a settled structure with those electrons localised in the gap. A DX centre isn't ruled out.", "These further numbers aren't settled. A state at a charge of 0 isn't counted, since a carrier is bound less than in r²SCAN with its self-interaction taken out. If it is counted, then by HSE06's own states, at +1 and 0, (+1/0) lies 0.16 eV below the conduction-band bottom.", "No starting structure put a second electron into the first one's distortion, so a state with two may lie lower than any here, which would deepen its level or add one."], "on_the_method": {"known_error": "Twenty donors' levels were 0.13 eV from measured ones on average, but the eight deeper than 0.1 eV were 0.3 off and the worst 1.2."}}, "run_times": {"this_property": ["Our DFT code, r²SCAN single point (11 atoms, 60 k-points): 9 s on 4 vCPUs (AMD EPYC).", "Our DFT code, HSE06 single point with band energies (11 atoms, 60 k-points, bands at 4 k-points): 82 s on 16 vCPUs (AMD EPYC).", "Our DFT code, r²SCAN single point with band energies (11 atoms, 128 k-points, bands at 4 k-points): 18 s on 4 vCPUs (AMD EPYC).", "Our DFT code, r²SCAN DFPT Γ-point phonons, permittivity and Born charges with their ground state (11 atoms, 112 k-points, further k-points of its own for the field's response): 43 s on 16 vCPUs (AMD EPYC).", "pydefect, finite-size charge corrections, 18 runs: 2 to 5 s each on 4 vCPUs (AMD EPYC), summing to 53 s.", "Its runs, timed or not, include those on the perfect crystal, and the semilocal search for the defect's structures."]}}